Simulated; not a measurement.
{"formula": "MnInO3", "space_group": "P-1", "property": "magnetocrystalline anisotropy and orbital moments", "method": {"name": "r²SCAN with spin–orbit coupling, in the projected form, by second variation", "program": "dft", "known_error": "Our tests hardly cover such a crystal, and so don't give its error. r²SCAN has no unique form for spins that can tilt. On 60 random magnets with small cells, in the DFT code but with older PAW data and coarser k-meshes, the spin–orbit part in its multicollinear form, which we trust less, differed from the projected form's by a median of 21%, and had the other sign for 6. In the projected form, second variation came within 10% of self-consistent runs for 56 of the 58 of those that had both."}, "notes": ["These values belong to the calculated collinear order, which may well not be the real one, and another order would have others.", "None of the insulators with first-row d³ or high-spin d⁵ ions that we set against measurement had a measured anisotropy over 0.3 meV per magnetic atom. Where the calculated one was larger, PBE and r²SCAN have differed by as much as a factor of two or three.", "The anisotropy is for 0 K, and includes the dipolar energy. We haven't tested the orbital moments against measurements.", "An element's sites are numbered as they come in the structure.", "The remaining notes are on the crystal's structure and ground state.", "Another structure of this formula, one from the Materials Project in space group P6_3cm, lies 55 meV per atom below the crystal.", "In our tests on oxides, the gap in r²SCAN with a U missed measured ones by 0.5 eV on average, and was about as often too wide as too narrow.", "r²SCAN+U can choose the wrong magnetic order, or give one to a crystal that really has none."], "caution": "Some of these results are doubtful; see the notes after them.", "structure": {"cell": {"a": 5.153, "b": 5.301, "c": 5.519, "alpha": 62.06, "beta": 89.14, "gamma": 63.72}, "sites": [["Mn", "2i", 0.1483, 0.2001, 0.4549], ["In", "2i", 0.3575, 0.7776, 0.0812], ["O", "2i", 0.0439, 0.012, 0.2672], ["O", "2i", 0.2443, 0.292, 0.7319], ["O", "2i", 0.4147, 0.3089, 0.2419]], "relaxed_in": "r²SCAN+U (U = 1.7 eV on Mn)", "starting_structure": "a calculated one from the Alexandria database"}, "values": {"anisotropy_constant_MJ_per_m3": 1.83, "anisotropy_energy_meV_per_magnetic_atom": 0.66, "easy_axis": "[−0.80 1 −0.52]", "direction_is_clear_of_the_known_error": null, "orbital_moments_μB": {"spins along [−0.80 1 −0.52]": {"Mn": -0.022}, "spins along [−0.26 −0.01 1]": {"Mn": -0.003}}}, "ground_state": {"method": "r²SCAN+U", "program": "dft", "energy_above_hull_meV_per_atom": 55, "magnetic_order": "antiferromagnetic"}, "notes_on_the_results": {"notes": ["In the calculated order, spins are opposed in all of the Mn–Mn pairs at 2.99 Å and in all at 3.14 Å. The real crystal's pattern can be another.", "These values may be far off, even in sign, since it is an insulator whose Mn has 4 of one spin's d orbitals, and none of the other's, over 80% full.", "Spin–orbit coupling is added to the collinear state by second variation. In r²SCAN the spin moments within atomic spheres are Mn ±3.25, O2 ±0.05 μB. This calculation leaves out the U, so its moments and gap differ from the ground state's. Without spin–orbit coupling, and on a rough k-mesh, the gap is about 1.4 eV.", "The easiest direction comes out as [−0.80 1 −0.52]. Spins along [−0.26 −0.01 1] cost 0.66 meV per magnetic atom more, and along [1 0.81 −0.05], the hardest, 0.68. The barrier between the first two is K = 1.83 MJ/m³, to within about 0.01 from the k-points and their smearing.", "In meV per magnetic atom, the energy along [−0.26 −0.01 1] less that along [−0.80 1 −0.52] is made of +0.67 from spin–orbit coupling in second variation and −0.01 from the dipolar fields between the atoms (without a sample's shape). Half the change in each element's spin–orbit energy is Mn +0.69, In +0.01, O −0.02. That splits what two elements cause together equally between them, and would add up to the first part if second order were exact.", "Orbital moments are means over a site's atoms, projected on orthogonalised (Löwdin) atomic orbitals, in second variation, and positive where parallel to the atom's spin.", "The dipolar part is summed over the spin density of the run without spin–orbit coupling. It leaves out each atom's field on itself, taking an atom to be all the points that lie nearest to it. With touching spheres as the atoms, it would be +0.01 meV per magnetic atom, in place of −0.01.", "In its projected form, r²SCAN sees the spin density only along the direction that is being tested, so a tilt of the spins away from that direction has no exchange field.", "The finest k-mesh has 640 points, with a smearing of 0.05 eV. The directions are compared by their free energies at that smearing. The PAW data and the cutoff, of 594 eV, are the defaults of the DFT code."]}, "run_times": {"this_property": ["r²SCAN single point (10 atoms, 80 k-points, spin-polarised): 44 s on 4 vCPUs (Intel Xeon).", "NumPy and SciPy, dipolar sum over the spin density: 17 s on 4 vCPUs (Intel Xeon).", "r²SCAN single point with force-theorem magnetic anisotropy, continued from the converged state (10 atoms, 80 k-points, 640-point k-mesh for the non-self-consistent bands, spin-polarised): 8.3 min on 4 vCPUs (Intel Xeon).", "Together these used 37 vCPU-minutes."]}}